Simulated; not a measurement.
{"formula": "Rb3BiBr6", "space_group": "Pnma", "property": "relaxed structure and formation energy", "method": {"name": "r²SCAN+rVV10", "program": "dft"}, "notes": ["A learned potential took the relaxation's first steps, and DFT finished it. No distortion of lower symmetry was looked for, except any that an order of spins or orbitals brings, so the crystal may be unstable against one.", "The values with spin–orbit coupling rest on a further run, with no atom moved. All the others leave it out. In our tests on four compounds of Pb, formation energies lay 0.12 eV per atom below measured enthalpies on average without the coupling, and 0.03 below with it.", "The hull is built from a list of measured and predicted phases of these elements, in the same method. Most of those were relaxed by a learned potential and then loosely by DFT, which in a few left the potential's cell as it was.", "Without spin–orbit coupling, which lowers free atoms of Tl, Pb, Bi and Po, the cohesive energy is too high.", "A label such as Rb1 counts that element's sites, in the structure's order.", "The formation energy is relative to bcc Rb, rhombohedral Bi and solid Br₂.", "Without spin–orbit coupling, the gap in r²SCAN+rVV10 of a compound of Pb, Bi or Po can be far wider than the real one, as it is in PbTe and Bi₂Te₃.", "With spin–orbit coupling a gap in r²SCAN+rVV10 is usually too narrow, so it needn't be nearer the real one than the gap without."], "caution": "Some of these results are doubtful; see the notes after them.", "values": {"formation_energy_eV_per_atom": -1.575, "energy_above_hull_meV_per_atom": 0, "cohesive_energy_eV_per_atom": 2.97, "band_gap_eV": 3.56, "gap_is_direct": false, "least_direct_gap_eV": 3.58, "density_g_per_cm3": 4.25, "volume_Å3_per_atom": 36.91, "magnetic_order": "none", "formation_energy_with_spin_orbit_eV_per_atom": -1.535, "band_gap_with_spin_orbit_eV": 2.64, "least_direct_gap_with_spin_orbit_eV": 2.65, "dimensions_of_bonding": 3, "is_polar": false, "nearest_neighbours_Å": {"Bi–Br": 2.83, "Rb–Br": 3.27}, "neighbours": {"Rb1 and Rb2": "8 Br at 3.27 to 3.94 Å", "Rb3": "9 Br at 3.45 to 4.19 Å [1 more Br at 4.82 Å]", "Bi1 and Bi2": "6 Br at 2.83 to 2.90 Å [BiBr₆ octahedron, angles 84 to 96°]", "Br1, Br2, Br5, Br6 and Br7": "1 Bi at 2.83 to 2.89 Å and 4 Rb at 3.27 to 3.77 Å", "Br3": "1 Bi at 2.90 Å and 5 Rb at 3.49 to 3.94 Å", "Br4": "1 Bi at 2.84 Å and 4 Rb (3 at 3.45 to 3.71 and 1 at 4.19 Å)"}, "lowest_mixture_of_other_formulas": [{"formula": "Rb2BiBr5", "space_group": "Pnma", "share_of_atoms": 0.8, "formation_energy_eV_per_atom": -1.464, "structure_is_by_analogy": true}, {"formula": "RbBr", "space_group": "Pm-3m", "share_of_atoms": 0.2, "formation_energy_eV_per_atom": -1.985, "structure_is_from": "the Materials Project"}], "energy_above_that_mixture_meV_per_atom": -7}, "measured": ["Measured on Rb3BiBr6 (phase not stated): density 4.19 g/cm³ (single crystal)."], "structure": {"cell": {"a": 13.166, "b": 26.709, "c": 8.397}, "sites": [["Rb", "8d", 0.0102, 0.1578, 0.0752], ["Rb", "8d", 0.1565, 0.1597, 0.5668], ["Rb", "8d", 0.1779, 0.5449, 0.5673], ["Bi", "4a", 0, 0, 0], ["Bi", "4c", 0.3324, 0.25, 0.9949], ["Br", "4c", 0.0305, 0.25, 0.357], ["Br", "4c", 0.1331, 0.25, 0.8571], ["Br", "8d", 0.0707, 0.0484, 0.289], ["Br", "8d", 0.1088, 0.6706, 0.2888], ["Br", "8d", 0.1187, 0.0683, 0.8196], ["Br", "8d", 0.1718, 0.5634, 0.9959], ["Br", "8d", 0.2258, 0.6704, 0.7099]], "relaxed_in": "r²SCAN+rVV10", "before_relaxation": {"source": "a calculated one from the Materials Project", "space_group": "Pnma", "cell": {"a": 13.665, "b": 27.337, "c": 8.655}, "sites": [["Rb", "8d", 0.0062, 0.1593, 0.0698], ["Rb", "8d", 0.1556, 0.1589, 0.5661], ["Rb", "8d", 0.1787, 0.5462, 0.5632], ["Bi", "4a", 0, 0, 0], ["Bi", "4c", 0.3305, 0.25, 0.9975], ["Br", "4c", 0.0235, 0.25, 0.3587], ["Br", "4c", 0.1381, 0.25, 0.855], ["Br", "8d", 0.0647, 0.0483, 0.2832], ["Br", "8d", 0.1101, 0.6722, 0.2955], ["Br", "8d", 0.1152, 0.0689, 0.8267], ["Br", "8d", 0.1695, 0.5618, 0.996], ["Br", "8d", 0.2287, 0.6721, 0.7096]]}}, "notes_on_the_results": {"notes": ["The RbBr in the mixture lies 3 meV per atom below its usual form, which is in space group Fm-3m (COD 9009737).", "Learned potentials relaxed some other structures of this formula and put them higher, and DFT didn't calculate them. The nearest is in space group Fm-3m, and is estimated to lie about 105 meV per atom higher.", "The relaxed crystal is itself among the listed phases, one from the Materials Project, and the Materials Project or the COD lists a sample in its space group.", "No moments survive from a start with parallel spins.", "The band gap is indirect, from a point near k = (0, 0, 0.21) to Γ. At their nearest, the two edges' k-points lie 0.16 Å⁻¹ apart. The least direct gap lies at Γ. Here k is in the reciprocal axes of the conventional cell.", "Its band edges weren't searched for again with spin–orbit coupling, so its gap with that may be too wide."], "on_the_method": {"known_error": "On compounds with a large volume per atom in our tests, it missed measured formation enthalpies by 0.06 eV per atom and volumes by 1.7% on average. Its competing phases and elements may have used any of our builds. Put on one zero, their energies agreed within 0.13 meV per atom in nine of ten, but about one magnetic run in fifty ended in another state."}}, "run_times": {"relaxation_and_ground_state": ["The learned potential PET-MAD, first guess at the structure, which DFT may not use (80 atoms): 14 s on 4 vCPUs (AMD EPYC).", "r²SCAN+rVV10 single point (80 atoms, 6 k-points, spin-polarised): 50 s on 16 vCPUs (Intel Xeon).", "r²SCAN+rVV10 single point (80 atoms, 4 k-points): 56 s on 4 vCPUs (AMD EPYC).", "r²SCAN+rVV10 relaxation, 2 runs (80 atoms): 50 s (6 k-points, 5 steps) and 75 s (12 k-points, 2 steps) on 16 vCPUs (Intel Xeon).", "r²SCAN+rVV10 single point with band energies, 2 runs (80 atoms, 6 k-points): 67 s (bands at 15 k-points) and 98 s (bands at 32 k-points) on 16 vCPUs.", "r²SCAN+rVV10+SOC single point with band energies (80 atoms, 4 k-points, bands at 12 k-points): 4.6 min on 16 vCPUs (AMD EPYC).", "Together these used 2.8 vCPU-hours."]}}